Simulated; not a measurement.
{"formula": "Ba3Al3As5", "space_group": "R-3c", "property": "point defect", "of": {"defect": "As on Al's site", "site": ["Al", "36f", 0.0315, 0.4767, 0.0489]}, "method": {"name": "HSE06 supercell at one k-point, with the atoms held where r²SCAN+rVV10 left them after a search in PBEsol, and corrected for its size", "program": "VASP 6.6.1, with our DFT code for the band gap and the permittivities, and pydefect 0.10.1 for the correction"}, "notes": ["Only the nearest neighbours are listed, so longer bonds may be left out.", "The remaining notes are on the crystal's structure and ground state.", "The gap in r²SCAN+rVV10 is typically 20 to 30% too narrow, by our tests."], "caution": "Some of these results are doubtful; see the notes after them.", "structure": {"cell": {"a": 14.969, "c": 29.713}, "sites": [["Ba", "6a", 0, 0, 0.25], ["Ba", "12c", 0, 0, 0.1017], ["Ba", "36f", 0.0243, 0.472, 0.3272], ["Al", "18e", 0.271, 0, 0.25], ["Al", "36f", 0.0315, 0.4767, 0.0489], ["As", "18e", 0.6306, 0, 0.25], ["As", "36f", 0.0393, 0.2237, 0.9313], ["As", "36f", 0.0633, 0.1988, 0.3117]], "relaxed_in": "r²SCAN+rVV10", "starting_structure": "a measured one from the Crystallography Open Database"}, "values": {"host_band_gap_eV": 1.95, "stable_charges": [2, 0, -2], "further_charges_may_be_stable": true, "transition_levels": [{"charges": "+2/0", "above_valence_band_eV": 0.24, "below_conduction_band_eV": 1.71}, {"charges": "0/-2", "above_valence_band_eV": 1.29, "below_conduction_band_eV": 0.66}]}, "ground_state": {"method": "r²SCAN+rVV10", "program": "our DFT code", "energy_above_hull_meV_per_atom": 0, "magnetic_order": "none"}, "notes_on_the_results": {"notes": ["Charges from +2 to −2 were calculated, in a supercell of 66 atoms whose images lie 13.1 Å apart. There, at one mean-value k-point, away from Γ, VASP relaxed 22 defect structures with PBEsol, and then, with r²SCAN+rVV10, the best at each charge that the defect held. A relaxation stops, often at its first step in the second functional, once it is predicted to gain under 4 meV more in the first or 8 meV in the second, and that gain is counted. One that runs out of steps may have up to 50 meV left. The size correction (after Kumagai and Oba) uses a static permittivity of 16.1. Of two sites it is on the one that is lowest at a charge of +2, by 0.19 eV in PBEsol. Its other charges were started only there, and on another site its levels may differ.", "VASP then ran HSE06 on five of the defect's structures and on the perfect cell, with the atoms held. Those are the states that were stable in r²SCAN or might become so, and the hybrid hasn't tested any other charge. The valence-band top is the perfect cell's highest level, moved by r²SCAN's step from its k-point to the true top, and the gap of 1.9 eV is HSE06's by our DFT code.", "As the Fermi level rises through the gap, the defect's charge goes from +2 to 0, then −2. (+2/0) lies 0.24 eV above the valence-band top and 1.71 eV below the conduction-band bottom. It takes more than one electron at once, but there the charge +1 lies 0.01 eV higher, so near that a negative U isn't shown. (0/−2) lies 1.29 eV above the valence-band top and 0.66 eV below the conduction-band bottom. It takes more than one electron at once, but there the charge −1 lies 0.01 eV higher, so near that a negative U isn't shown.", "Counting from the valence-band top, the study from r²SCAN+rVV10's energies, in the same gap, has (+2/+1) at 0.17 eV; (+1/0) at 0.17 eV; (0/−1) at 1.22 eV; (−1/−2) at 1.31 eV.", "At a charge of +2, it has 4 As at 2.39 to 2.52 Å, where Al had 4 As at 2.41 to 2.56 Å. At a charge of 0, it has 3 As at 2.36 to 2.53 Å, where Al had 4 As at 2.41 to 2.56 Å (of which 1 As is now 4.16 Å away), and lies 1.3 Å off the site. At a charge of −2, it has 3 As at 2.48 to 2.87 Å, where Al had 4 As at 2.41 to 2.56 Å (of which 1 As is now 3.78 Å away), and lies 0.9 Å off the site.", "That near the valence-band top, and at so high a charge, (+2/0) may not lie in the gap at all, given the error of the correction for the cell's size."], "on_the_method": {"known_error": "This sort of defect wasn't checked systematically, but donors' levels deeper than 0.1 eV were 0.3 eV from measured ones on average, and anion vacancies' 0.5 eV."}}, "run_times": {"this_property": ["Our DFT code, r²SCAN single point, 2 runs (66 atoms): 17 s (9 k-points) and 25 s (3×3×3 k-mesh) on 16 vCPUs (AMD EPYC).", "Our DFT code, r²SCAN single point with band energies, 3 runs (66 atoms): from 31 s (16 k-points, bands at 4 k-points) to 75 s (9 k-points, bands at 25 k-points) on 16 vCPUs (AMD EPYC), summing to 2.9 min.", "Our DFT code, HSE06 single point (66 atoms, 4 k-points): 9.6 min on 32 vCPUs (AMD EPYC).", "Our DFT code, r²SCAN DFPT Γ-point phonons, permittivity and Born charges with their ground state (66 atoms, 2×2×2 k-mesh, further k-points of its own for the field's response): 7.6 min on 16 vCPUs (AMD EPYC).", "pydefect, finite-size charge corrections, 24 runs: 2 to 5 s each on 4 vCPUs, summing to 81 s.", "Its runs, timed or not, include those on the perfect crystal, and the semilocal search for the defect's structures."]}}